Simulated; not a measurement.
{"formula": "CoPtB", "space_group": "Fdd2", "property": "electric field gradients and quadrupole couplings", "method": {"name": "r²SCAN", "program": "dft", "known_error": "These runs use the DFT code's usual PAW data, as the ground state did."}, "notes": ["The gradients are for atoms at rest. Vzz is the tensor's principal value of largest size. A coupling is the size of eQVzz/h, for the isotope's tabulated quadrupole moment Q (Stone, IAEA, INDC(NDS)-0833, 2021).", "Spin–orbit coupling is left out, which can move the gradients at and beside Pt. In our tests it moved some heavy elements' by next to nothing, and Bi's in Bi₂Se₃ by over half.", "We haven't compared a gradient at Pt with measurement, so the known error doesn't cover it.", "The gradients are those of the magnetic state, whose order, uneven filling of the orbitals or slight distortion can give a site a gradient or an asymmetry that the structure's symmetry forbids. Where it makes a site's atoms differ, the largest is given. An NQR line leaves out the hyperfine field of that order, which would split it.", "The remaining notes are on the crystal's structure and ground state.", "r²SCAN puts the magnetic metals Cr, Fe and Co too low in energy beside many of their compounds, so one that has been made can seem unstable, most of all where that element is among its competing phases.", "r²SCAN can give a metal moments that are too large, or that the real one lacks, and can choose the wrong order."], "caution": "Some of these results are doubtful; see the notes after them.", "structure": {"cell": {"a": 8.4, "b": 9.861, "c": 6.357}, "sites": [["Co", "16b", 0.0189, 0.1257, 0], ["Pt", "16b", 0.0705, 0.1255, 0.5747], ["B", "16b", 0.0607, 0.2303, 0.2741]], "relaxed_in": "r²SCAN", "starting_structure": "a guess, made by putting other elements into a structure that a learned potential had relaxed, and scaling its cell"}, "values": {"sites": {"Co": {"Vzz_1e21_V_per_m2": 4.41, "asymmetry": 0.53, "isotope": "59Co", "quadrupole_coupling_size_MHz": 44.8, "highest_NQR_line_MHz": 9.32}, "Pt": {"Vzz_1e21_V_per_m2": -12.4, "asymmetry": 0.66, "Vzz_axis": "at 57° to its shortest bond (to B)"}, "B": {"Vzz_1e21_V_per_m2": -0.21, "asymmetry": 0.69, "isotope": "11B", "quadrupole_coupling_size_MHz": 0.21, "highest_NQR_line_MHz": 0.113}}}, "ground_state": {"method": "r²SCAN", "program": "dft", "energy_above_hull_meV_per_atom": 111, "magnetic_order": "ferromagnetic"}, "notes_on_the_results": {"notes": ["By Löwdin's projections in the DFT code, Pt's d orbitals hold 8.85 electrons, and dxy + dx²−y² − (dxz + dyz)/2 − dz² is +0.07, with z along the axis of Vzz. These counts move charge from anions to cations, so they compare only between sites with like neighbours, and to about 0.03 electron. A positive imbalance makes Vzz more positive, but uneven p orbitals, which aren't counted, often outweigh it.", "The gradient at Pt is what is left of large parts that cancel.", "At Co and B, a coarser mesh of k-points may change the gradient by up to a quarter, or by 0.04 × 10²¹ V/m² where it is small."]}, "run_times": {"this_property": ["r²SCAN single point with electric field gradients (12 atoms, 1,536 k-points, spin-polarised): 2.5 min on 16 vCPUs (Intel Xeon).", "r²SCAN single point with electric field gradients on a coarser k-mesh as a check (12 atoms, 720 k-points, spin-polarised): 2.3 min on 4 vCPUs (Intel Xeon).", "r²SCAN single point (12 atoms, 720 k-points, spin-polarised): 1.9 min on 16 vCPUs (AMD EPYC).", "Together these used 78 vCPU-minutes."]}}